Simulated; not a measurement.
{"property": "adsorption energy", "adsorbate": "AcOH", "adsorbate_name": "acetic acid", "adsorbate_formula": "C2H4O2", "surface": "bare monoclinic ZrO₂(-111)", "series": ["Adsorption of the carboxylic acids, RCOOH, on bare monoclinic ZrO₂(-111), changing the group R", "Adsorption of AcOH on bare oxides, changing the oxide", "Adsorption of AcOH on monoclinic ZrO₂(-111), changing how the surface is ended"], "definition": "The energy of the slab with one adsorbate, less those of the relaxed clean slab and the free adsorbate, so that a negative one means binding. It has no zero-point, thermal or spin–orbit term.", "method": "Plane-wave PAW DFT, with a dipole correction and Gaussian smearing of 0.01 eV, extrapolated to none. r²SCAN+rVV10 relaxed the slabs at a cutoff of 570 eV with the Γ point. rev-vdW-DF2, RPBE-D3, HSE06-D3 and ωB97M-V are self-consistent single points on those structures, at 510 eV (570 for ωB97M-V). D3 is the dftd3 library's, with zero damping for RPBE and Becke–Johnson damping for HSE06. The free adsorbate is in a box, at Γ. The DFT code's cutoffs are the middle of a smooth edge, and its single points have its search for lower electronic states. The slab's runs have no spin, and that with the adsorbate was tested for a magnetic state.", "slab": "The slab was cut from the bulk crystal, with 3 trilayers, of which the lowest is held. Its back is bare and relaxed. Its cell has 72 O and 36 Zr, and one adsorbate on one side, which is 0.75 per nm².", "search": "The learned potential PET-MAD with D3 and another learned potential proposed poses from 240 starts and 48 further moves. DFT took a few steps in 16 trials, and went on to relax 7. The search was for the whole molecule, and didn't look for its reactions, whose products may lie much lower. Starts were put in contact, so a barrier may lie between the gas and a structure here.", "known_errors": "Against 25 measured energies of small molecules on bare MgO, TiO₂ and ZnO, r²SCAN+rVV10 passed our check. It missed them by 0.12 eV on average (20% of their mean), always binding too strongly, and changes between like cases by 0.08 eV (23%). The other methods' errors in the energies were 9% in rev-vdW-DF2, 17% in RPBE-D3, 24% in HSE06-D3 and 19% in ωB97M-V. In 76 adsorptions of molecules on silicon and, less often, its oxide and nitride, mostly weak ones, the mean differences from our values corrected to CCSD(T) were 8% (0.05 eV) for r²SCAN+rVV10, 10% for rev-vdW-DF2, 12% for ωB97M-V, 15% for RPBE-D3 and 17% for HSE06-D3. In 70 random cases, two searches that were at least as thorough as this one differed by over 0.05 eV in five (by up to 1.2 eV, or about 50%), and in a sixth only one of them found a minimum with the molecule whole. So a lower structure is missed in a few per cent or more. In 25 cases, 1.3 to 2 times the area moved the energy by 0.02 eV on average (1%), and 0.19 at most. In 27 cases on nine crystalline faces, a slab half as thick again moved it by 0.01 eV on average (1%) and 0.08 at most, but on rutile TiO₂(110) the thickness moved it by up to 0.3 eV (12%).", "adsorption_energy_eV": {"r²SCAN+rVV10": -1.61, "rev-vdW-DF2": -1.3, "RPBE-D3": -0.91, "HSE06-D3": -1.69, "ωB97M-V": -1.69}, "agreement": "The 5 functionals agree on the sign. They span 0.78 eV, or 48% of r²SCAN+rVV10's value.", "lower_product_from_another_start": {"about": "So in r²SCAN+rVV10 the whole adsorbate is at best metastable. The barrier to this wasn't calculated and may be high, and other products may lie lower.", "binding": "It is split into C2H3O2 (bonded to the surface's Zr) and H (bonded to the surface's O). Within the adsorbate 1 O–H bond opened.", "energy_from_the_same_zero_eV": {"r²SCAN+rVV10": -2.8, "rev-vdW-DF2": -2.46, "RPBE-D3": -2.07, "HSE06-D3": -2.75, "ωB97M-V": -2.93}}, "log10_of_the_desorption_rate_per_s": {"about": "Only an estimate, which takes the binding energy for the barrier. Its prefactor of 1e16 per second is assumed, and could be off by two or three powers of ten. Each 0.1 eV of error in the energy is about another, and r²SCAN+rVV10 mostly binds too strongly, so the true rate is probably higher, and may lie outside the range. A reaction may come first.", "150 °C": {"r²SCAN+rVV10": -3, "range_over_the_functionals": [-4, 5]}, "300 °C": {"r²SCAN+rVV10": 2, "range_over_the_functionals": [1, 8]}}, "in_r²SCAN+rVV10": {"geometry": {"about": "A bond here is a distance within 0.4 Å of the sum of two covalent radii, or 0.3 Å with H.", "binding": "2 of its O are each bonded to 1 Zr of the surface; 1 of its C is bonded to 1 O of the surface.", "bonds_to_the_surface": {"adsorbate O (which had bonds to 1 C) to surface Zr (which had bonds to 6 O)": {"ang": [2.09], "bond_index_ICOBI": [0.63]}, "adsorbate O (which had bonds to 1 C and 1 H) to surface Zr (which had bonds to 6 O)": {"ang": [2.28], "bond_index_ICOBI": [0.34]}, "adsorbate C (which had bonds to 1 C and 2 O) to surface O (which had bonds to 3 Zr)": {"ang": [1.43], "bond_index_ICOBI": [0.9]}}, "height_of_its_lowest_O_over_the_outermost_O_ang": 0.76, "its_most_changed_bonds_free_and_adsorbed_ang": {"C–O": [[1.356, 1.495], [1.203, 1.337]], "C–C": [[1.496, 1.506]], "C–H": [[1.085, 1.094], [1.09, 1.089], [1.091, 1.091]]}, "largest_move_in_the_slab_but_for_H_ang": {"O": 0.3}, "shortest_distance_to_its_periodic_images_ang": 8.78}, "parts_of_the_energy_eV": {"straining_the_slab": 1.04, "straining_the_adsorbate": 2.39, "joining_the_two_in_those_shapes": -5.04}, "rVV10's_term_within_the_whole_eV": -0.35, "bader_charges_e": {"net_on_the_adsorbate's_atoms": -0.14, "at_its_closest_bonds_before_and_after": {"adsorbate O (which had bonds to 1 C)": [-1.23, -1.26], "adsorbate O (which had bonds to 1 C and 1 H)": [-1.15, -1.13], "surface Zr (which had bonds to 6 O)": [2.65, 2.68], "adsorbate C (which had bonds to 1 C and 2 O)": [1.64, 1.53]}}, "dipole_of_the_free_adsorbate_debye": 1.77, "shift_of_the_vacuum_level_on_adsorption_eV": -0.25, "structure": {"about": "In Å, from the slab's nearest atom, with z along the outward normal.", "cell_ang": [[11.97, 0.0, 0.0], [-4.981, 11.115, 0.0], [0.0, 0.0, 30.0]], "adsorbate": ["C -0.15 -0.61 2.34", "C -0.56 0.36 1.26", "O -1.87 0.57 1.13", "O 0.09 1.68 1.53", "H 0.94 -0.67 2.39", "H -0.59 -1.59 2.12", "H -0.54 -0.28 3.31", "H -0.62 2.28 1.79"], "nearest_atoms_of_the_slab": ["O 0.00 0.00 0.00", "Zr -2.17 0.55 -0.94", "Zr 1.10 2.14 -0.46", "O -0.10 4.03 -0.08", "O 2.66 1.22 0.37", "O -0.78 -3.52 -0.07", "O -4.09 0.01 -0.77", "O -3.29 2.38 -0.89", "Zr 0.47 -2.04 -0.81", "O -0.84 2.06 -1.66", "O -1.59 -1.42 -1.54", "O 2.47 -1.39 -0.69", "Zr -1.99 4.01 -1.08", "O -3.75 -2.49 0.36", "O 2.34 3.76 -0.59", "O -3.08 4.81 0.37"]}}, "orbital_levels_from_the_vacuum_eV": {"about": "A thin slab's edges differ from a thick crystal's, and may be those of either face. An empty level within 1.2 eV of the vacuum is left out.", "r²SCAN+rVV10": {"clean_slab_over_the_whole_zone": {"highest_filled": -6.85, "lowest_empty": -2.74}, "free_adsorbate": {"highest_filled": -6.82}, "with_the_adsorbate_on_the_mesh": {"highest_filled": -6.64, "lowest_empty": -2.48, "shares_of_those_on_the_adsorbate": [0.0, 0.0]}}, "HSE06": {"clean_slab_over_the_whole_zone": {"highest_filled": -7.54, "lowest_empty": -2.34}, "free_adsorbate": {"highest_filled": -7.8}, "with_the_adsorbate_on_the_mesh": {"highest_filled": -7.34, "lowest_empty": -2.1, "shares_of_those_on_the_adsorbate": [0.0, 0.0]}}}, "runs_below": "They are those on the slab with its adsorbate, and any that ran out of memory. The references' had like inputs, and are left out with their warnings. The first steps were stopped after six on purpose, which the DFT code can call a failure.", "run_times": ["relaxations with a learned potential, and not DFT (116 atoms): 21 s on one shared H100.", "search for poses with the learned potential PET-MAD-S 1.6.0 and D3 (116 atoms): 1,015 s on 16 vCPUs (Intel Xeon).", "r²SCAN+rVV10 first steps from several poses in the DFT code, 5 runs (116 atoms): 218 to 427 s each on 8 vCPUs (AMD EPYC).", "r²SCAN+rVV10 relaxation, 7 runs (116 atoms): 73 to 765 s each on 8 vCPUs (AMD EPYC).", "r²SCAN+rVV10 single point, 3 runs (116 atoms): 260 to 465 s each on 8 vCPUs (AMD EPYC).", "rev-vdW-DF2 and RPBE single points, 2 runs (116 atoms): 53 to 60 s each on 8 vCPUs (AMD EPYC).", "HSE06 single point, 2 runs (116 atoms): 19 to 21 s each on one H200.", "ωB97M-V single point, 2 runs (116 atoms): 31 to 43 s each on one H200."]}